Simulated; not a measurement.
{"formula": "BiTaO4", "space_group": "Pnna", "property": "the electronic and static permittivities, Born charges and optical vibrations at Γ", "method": {"name": "the dielectric response, starting from the crystal as relaxed in r²SCAN+rVV10", "program": "our DFT code", "run_in": "r²SCAN+rVV10", "as_run": ["Our DFT code calculated the response to a field by perturbation theory in r²SCAN, and the vibrations at Γ from displacements in r²SCAN+rVV10, for the relaxed crystal."], "by_quantity": ["birefringence: r²SCAN, of the electrons alone, at long wavelengths; in size", "electronic permittivity: r²SCAN", "refractive index: r²SCAN, of the electrons alone, at long wavelengths"], "in_general": "Perturbation theory gives the electronic permittivity and, except in most magnets, the Born charges. Where it can't take the ground state's functional, another stands in. Harmonic vibrations give the ions' part. Against measurements, r²SCAN's electronic permittivity was typically 5% off (HSE06's 2%), at worst 31% high or 66% low, and the top frequency 3%. Across 120 crystals, r²SCAN's static permittivity was typically 4% off below 20, and 21% above. Our DFT code gives the electrons' response and force constants. A repeat uses VASP. Our own scripts take slopes where runs give only forces or Berry phases, impose symmetry and sum rules, find the modes, and apply Gonze and Lee's formulas."}, "notes": ["Our DFT code calculated the response to a field by perturbation theory in r²SCAN, and the vibrations at Γ from displacements in r²SCAN+rVV10, for the relaxed crystal."], "caution": "Some of these results are doubtful; see the notes after them.", "structure": {"cell": {"a": 5.634, "b": 11.739, "c": 4.959}, "sites": [["Bi", "4c", 0.25, 0, 0.2253], ["Ta", "4d", 0.6385, 0.25, 0.25], ["O", "8e", 0.0854, 0.0979, 0.9143], ["O", "8e", 0.1397, 0.6943, 0.0056]], "relaxed_in": "r²SCAN+rVV10", "starting_structure": "a measured one from the Crystallography Open Database"}, "values": {"electronic_permittivity": "5.41 (in r²SCAN)", "static_permittivity": null, "refractive_index": "2.327 (in r²SCAN)", "birefringence": "0.073 (in r²SCAN)", "lowest_optical_vibration_at_Γ_in_cm⁻¹": 15, "highest_vibration_at_Γ_without_the_longitudinal_shift_in_cm⁻¹": 907, "highest_vibration_at_Γ_with_the_longitudinal_shift_in_cm⁻¹": 907}, "notes_on_the_results": {"notes": ["Electronic permittivity ε∞, with the ions held: 5.41 along a, 5.59 along b and 5.25 along c, with a mean of 5.41. Well below the gap and above the vibrations, the mean gives a refractive index of 2.327, and the birefringence is 0.073.", "Born charges in e, as means over directions: Bi +4.43 (principal values +3.93, +4.18 and +5.20), Ta +7.57, O1 −2.89 (principal values −4.69, −2.88 and −1.11), O2 −3.11 (principal values −5.56, −2.38 and −1.39).", "The static permittivity is too unsure to count as a result. A polar vibration, at 15 cm⁻¹, is too near zero to tell whether the crystal would distort, since for such a vibration a real frequency under 22 cm⁻¹ can't be told from an imaginary one. As calculated, the static permittivity would be 30.5 along a, 183 along b and 31.5 along c, with a mean of 81.8. The polar vibrations' mean frequency, weighted by what each adds and taken over inverse squares, is only roughly 21 cm⁻¹.", "Optical vibrations at Γ, without the longitudinal shift, run from 15 to 907 cm⁻¹, and number 69. The lowest one's kinetic energy is 59% Bi and 40% O, and the highest one's 100% O. With the field that a long polar wave brings, the polar vibrations reach 773 cm⁻¹ at most, so the highest frequency is still the 907 of one that isn't polar."], "on_the_method": {"caveats": ["The static permittivity is too unsure to count as a result. A polar vibration, at 15 cm⁻¹, is too near zero to tell whether the crystal would distort, since for such a vibration a real frequency under 22 cm⁻¹ can't be told from an imaginary one."]}}, "run_times": {"this_calculation": ["Our DFT code, r²SCAN+rVV10 finite-difference Γ-point phonons with their ground state (24 atoms, 24 k-points): 9.2 min on 16 vCPUs (Intel Xeon).", "Our DFT code, r²SCAN DFPT permittivity and Born charges with their ground state (24 atoms, 24 k-points, 6×6×6 k-mesh for the field's response in a reduced basis): 5.5 min on 16 vCPUs (AMD EPYC).", "Together these used 3.9 vCPU-hours."]}}